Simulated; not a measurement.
{"material": "Au(001) on WC-ended W₂C(110) (ζ-Fe₂N structure)", "family": "metal films on conducting carbides and nitrides", "design": {"metal": "Au(001)", "substrate": "W2C(110):WC"}, "interface": "Au(001) on WC-ended W₂C(110) (ζ-Fe₂N structure)", "metal_structure": "fcc", "model": "A clean film on a clean face, at 0 K. It is strained to a common cell with at least six of its atoms to a layer, and never to a smaller one or a multiple of that, even where the two lattices match, so it usually meets the face at many different sites. The work of adhesion is the work to part them, or twice the metal's surface energy if that is less. The contact angle follows from it by the Young–Dupré equation.", "method": "r²SCAN+rVV10 with PAW at 450 eV, in the DFT code. The learned potential PET-MAD searched for the face's reconstruction and the film's placing, and DFT relaxed the lowest that it found, with the ceramic's lower half held and the film's outer layers rigid. There is no dipole correction. Each material's crystal and surface energy, and an insulator's band edges, were calculated once beforehand, and aren't among this design's timed runs.", "check_against_measurements": {"summary": "The work of adhesion was compared with published wetting, mostly read at second hand (Samsonov 1980, Xiao 1996, Nicholas 1998, Frage 2002, and others). Nearly all is of liquid drops, whose works were divided by 0.78, the median ratio of the liquids' measured tensions to the calculated surface energies. Only six pairs on these crystals were scored, too few for a verdict. Changes between Ag, Cu, Co and Ni on TiN were 0.89 J/m² off, against 1.68 for predicting none. The one change of substrate was 2.7 J/m² off, against a single doubtful angle for Co on ZrN, so the least change is supported only for a change of metal. On TiN and TiC, Ag, Cu, Co and Sn came out 0.5 to 1.2 J/m² too high. Pairs that reacted in the laboratory or were disputed were left out, though some are allowed here, such as Co on TiC. The angle was not scored, and the height is unchecked. Those six are all on the rock salt structure. Two that were found later, Cu on Mo₂C and Ag on Ti₂SnC, were missed by 0.1 and 0.2 J/m². The second was calculated to wet fully, so its value is just twice silver's surface energy. The other structures are unchecked, as are films of Sb, Bi and compounds.", "properties": {"work of adhesion": {"bar": "missed, with an error in a change of 1.30 J/m² where at most 0.45 was allowed, on 4 independent changes where 8 were needed", "least_change_taken_as_resolved": "1.5 J/m²"}}}, "warnings": ["This face's ending names its highest atoms, or an ionic crystal's highest cation, which needn't make up its whole outer plane."], "work_of_adhesion_J_per_m2": 2.79, "work_to_part_J_per_m2": 2.87, "work_to_part_before_sides_relax_J_per_m2": 3.66, "work_to_part_by_PET_MAD_J_per_m2": 2.24, "given_back_as_sides_relax_J_per_m2": {"film": 0.61, "ceramic": 0.18}, "contact_angle_degrees": 0, "metal_surface_energy_J_per_m2": 1.39, "ceramic_surface_energy_mean_of_both_faces_J_per_m2": 3.34, "first_layer_above_highest_ceramic_atom_angstrom": 1.61, "first_layer_to_nearest_ceramic_atom": {"Au–W": {"least_angstrom": 2.6, "mean_angstrom": 2.79, "film_atoms": 14, "film_atoms_near_the_least": 12, "near_means_within_angstrom": 0.35}, "Au–C": {"least_angstrom": 2.13, "mean_angstrom": 2.65, "film_atoms": 14, "film_atoms_near_the_least": 8, "near_means_within_angstrom": 0.35}}, "in_the_top_angstrom_of_a_cell_of_the_bare_face": "2 C and 2 W", "area_angstrom2": 119.7, "film_principal_strains": [0.0611, -0.0416], "angle_as_laid_between_film_shortest_in_plane_bond_and_face_shortest_repeat_degrees": 10.5, "k_mesh": [3, 2, 1], "crystals": ["W₂C is indexed in Pbcn, with a = 4.710 Å, b = 6.064 Å, c = 5.195 Å, as DFT relaxed it. It started from the Materials Project's entry mp-2034, which PET-MAD relaxed first."], "structure_relaxed_by_PET_MAD": {"cell_angstrom": [[-7.679, 5.195, 0.0], [-7.679, -10.39, 0.0], [0.0, 0.0, 29.51]], "elements": ["W", "W", "W", "W", "W", "W", "C", "C", "C", "C", "C", "C", "C", "C", "C", "C", "C", "C", "W", "W", "W", "W", "W", "W", "W", "W", "W", "W", "W", "W", "W", "W", "W", "W", "W", "W", "W", "W", "W", "W", "W", "W", "C", "C", "C", "C", "C", "C", "C", "C", "C", "C", "C", "C", "W", "W", "W", "W", "W", "W", "W", "W", "W", "W", "W", "W", "W", "W", "W", "W", "W", "W", "W", "W", "W", "W", "W", "W", "C", "C", "C", "C", "C", "C", "C", "C", "C", "C", "C", "C", "W", "W", "W", "W", "W", "W", "W", "W", "W", "W", "W", "W", "W", "W", "W", "W", "W", "W", "Au", "Au", "Au", "Au", "Au", "Au", "Au", "Au", "Au", "Au", "Au", "Au", "Au", "Au", "Au", "Au", "Au", "Au", "Au", "Au", "Au", "Au", "Au", "Au", "Au", "Au", "Au", "Au", "Au", "Au", "Au", "Au", "Au", "Au", "Au", "Au", "Au", "Au", "Au", "Au", "Au", "Au", "Au", "Au", "Au", "Au", "Au", "Au", "Au", "Au", "Au", "Au", "Au", "Au", "Au", "Au"], "positions_angstrom": [[-12.321, -3.177, 5.8], [-4.642, 2.018, 5.8], [-4.642, -3.177, 5.8], [-8.481, -4.616, 5.801], [-8.481, -9.812, 5.801], [-8.481, 0.579, 5.801], [-14.22, -3.981, 5.5], [-6.541, 1.214, 5.5], [-6.541, -3.981, 5.5], [-10.38, -3.813, 5.501], [-2.702, 1.382, 5.501], [-10.38, 1.382, 5.501], [-11.707, -1.305, 6.342], [-11.707, -6.5, 6.342], [-4.028, -1.305, 6.342], [-7.867, -1.293, 6.342], [-7.867, -6.488, 6.342], [-7.867, 3.902, 6.342], [-5.946, -5.66, 6.638], [-13.625, -5.66, 6.638], [-5.946, -0.465, 6.638], [-9.785, -2.133, 6.638], [-9.785, -7.328, 6.638], [-2.106, -2.133, 6.638], [-10.972, -4.827, 7.41], [-3.294, 0.368, 7.41], [-10.972, 0.368, 7.41], [-7.132, -8.162, 7.411], [-7.132, 2.228, 7.411], [-7.132, -2.967, 7.411], [-12.086, -2.178, 8.35], [-12.086, -7.373, 8.35], [-4.407, -2.178, 8.35], [-8.247, -0.42, 8.35], [-8.247, -5.616, 8.35], [-0.568, -0.42, 8.35], [-13.316, -4.79, 9.237], [-5.637, 0.405, 9.237], [-5.637, -4.79, 9.237], [-9.476, -3.002, 9.237], [-9.476, -8.198, 9.237], [-9.476, 2.193, 9.237], [-11.383, -3.923, 9.292], [-3.704, 1.272, 9.292], [-3.704, -3.923, 9.292], [-7.544, -9.065, 9.292], [-7.544, 1.325, 9.292], [-7.544, -3.87, 9.292], [-8.715, -1.299, 10.202], [-8.715, -6.494, 10.202], [-1.036, -1.299, 10.202], [-4.876, -6.494, 10.202], [-12.554, -6.494, 10.202], [-4.876, -1.299, 10.202], [-10.644, -0.422, 10.249], [-10.644, -5.617, 10.249], [-2.965, -0.422, 10.249], [-6.804, -7.371, 10.249], [-6.804, 3.019, 10.249], [-6.804, -2.176, 10.249], [-7.969, -4.777, 11.183], [-7.975, -9.971, 11.2], [-7.956, 0.415, 11.176], [-11.814, -3.014, 11.18], [-4.13, 2.176, 11.19], [-4.131, -3.014, 11.177], [-9.235, -2.174, 12.049], [-9.229, -7.374, 12.066], [-9.233, 3.026, 12.065], [-5.398, -5.618, 12.056], [-13.083, -5.618, 12.062], [-5.374, -0.423, 12.058], [-10.399, -4.843, 12.987], [-2.717, 0.352, 13.047], [-10.39, 0.35, 12.976], [-6.558, -8.15, 13.007], [-6.538, 2.247, 13.016], [-6.559, -2.948, 13.012], [-8.471, -3.899, 12.993], [-8.464, -9.105, 13.024], [-8.45, 1.281, 12.972], [-12.306, -3.881, 12.995], [-4.617, 1.308, 13.022], [-4.628, -3.893, 12.981], [-12.072, -1.162, 15.67], [-12.01, -6.399, 15.7], [-4.406, -1.18, 15.719], [-8.186, -1.385, 15.755], [-8.267, -6.573, 15.718], [-8.211, 3.704, 15.79], [-7.619, -0.443, 13.931], [-7.661, -5.62, 13.95], [-7.638, 4.734, 13.946], [-11.455, -2.139, 13.918], [-11.453, -7.332, 13.94], [-3.815, -2.167, 13.917], [-12.887, -4.719, 14.774], [-5.222, 0.483, 14.808], [-5.218, -4.721, 14.771], [-9.031, -3.07, 14.782], [-9.058, -8.235, 14.793], [-9.024, 2.075, 14.754], [-6.228, -7.312, 15.599], [-6.16, 3.052, 15.621], [-6.26, -2.226, 15.638], [-9.995, -0.423, 15.603], [-10.056, -5.516, 15.63], [-2.367, -0.518, 15.6], [-8.049, -0.666, 17.82], [-5.259, -1.476, 18.066], [-3.465, -3.2, 16.573], [-8.115, 2.278, 17.55], [-8.721, -3.835, 17.528], [-5.999, -4.348, 17.52], [-10.876, -0.198, 18.158], [-12.187, -5.8, 17.738], [-9.003, -6.835, 17.838], [-6.192, -7.788, 18.181], [-11.292, -3.132, 16.646], [-5.233, 1.367, 17.516], [-10.046, -9.461, 17.786], [-15.08, -4.543, 16.586], [-9.154, 1.14, 19.879], [-6.466, 0.326, 19.914], [-3.669, -0.321, 19.928], [-1.022, -1.135, 19.746], [-9.762, -2.112, 19.827], [-7.041, -2.719, 19.832], [-4.242, -3.376, 19.892], [-12.986, -4.403, 19.96], [-10.24, -4.946, 19.732], [-7.475, -5.577, 19.812], [-4.804, -6.432, 20.036], [-13.752, -7.197, 19.661], [-10.967, -7.726, 19.805], [-8.175, -8.687, 19.915], [-8.088, -0.843, 21.96], [-5.346, -1.585, 21.96], [-2.604, -2.327, 21.96], [-7.54, 2.126, 21.96], [-8.637, -3.812, 21.96], [-5.894, -4.554, 21.96], [-10.831, -0.101, 21.96], [-11.928, -6.038, 21.96], [-9.185, -6.78, 21.96], [-6.443, -7.522, 21.96], [-11.379, -3.069, 21.96], [-4.798, 1.384, 21.96], [-9.734, -9.749, 21.96], [-14.67, -5.296, 21.96], [-9.185, 1.013, 24.01], [-6.443, 0.27, 24.01], [-3.701, -0.472, 24.01], [-0.958, -1.214, 24.01], [-9.734, -1.956, 24.01], [-6.992, -2.698, 24.01], [-4.249, -3.44, 24.01], [-13.025, -4.183, 24.01], [-10.282, -4.925, 24.01], [-7.54, -5.667, 24.01], [-4.798, -6.409, 24.01], [-13.573, -7.151, 24.01], [-10.831, -7.893, 24.01], [-8.088, -8.636, 24.01]]}, "structure_relaxed_by_DFT": {"cell_angstrom": [[-7.679, 5.195, 0.0], [-7.679, -10.39, 0.0], [0.0, 0.0, 29.51]], "elements": ["W", "W", "W", "W", "W", "W", "C", "C", "C", "C", "C", "C", "C", "C", "C", "C", "C", "C", "W", "W", "W", "W", "W", "W", "W", "W", "W", "W", "W", "W", "W", "W", "W", "W", "W", "W", "W", "W", "W", "W", "W", "W", "C", "C", "C", "C", "C", "C", "C", "C", "C", "C", "C", "C", "W", "W", "W", "W", "W", "W", "W", "W", "W", "W", "W", "W", "W", "W", "W", "W", "W", "W", "W", "W", "W", "W", "W", "W", "C", "C", "C", "C", "C", "C", "C", "C", "C", "C", "C", "C", "W", "W", "W", "W", "W", "W", "W", "W", "W", "W", "W", "W", "W", "W", "W", "W", "W", "W", "Au", "Au", "Au", "Au", "Au", "Au", "Au", "Au", "Au", "Au", "Au", "Au", "Au", "Au", "Au", "Au", "Au", "Au", "Au", "Au", "Au", "Au", "Au", "Au", "Au", "Au", "Au", "Au", "Au", "Au", "Au", "Au", "Au", "Au", "Au", "Au", "Au", "Au", "Au", "Au", "Au", "Au", "Au", "Au", "Au", "Au", "Au", "Au", "Au", "Au", "Au", "Au", "Au", "Au", "Au", "Au"], "positions_angstrom": [[-12.321, -3.177, 5.8], [-4.642, 2.018, 5.8], [-4.642, -3.177, 5.8], [-8.481, -4.616, 5.801], [-8.481, -9.812, 5.801], [-8.481, 0.579, 5.801], [-14.22, -3.981, 5.5], [-6.541, 1.214, 5.5], [-6.541, -3.981, 5.5], [-10.38, -3.813, 5.501], [-2.702, 1.382, 5.501], [-10.38, 1.382, 5.501], [-11.707, -1.305, 6.342], [-11.707, -6.5, 6.342], [-4.028, -1.305, 6.342], [-7.867, -1.293, 6.342], [-7.867, -6.488, 6.342], [-7.867, 3.902, 6.342], [-5.946, -5.66, 6.638], [-13.625, -5.66, 6.638], [-5.946, -0.465, 6.638], [-9.785, -2.133, 6.638], [-9.785, -7.328, 6.638], [-2.106, -2.133, 6.638], [-10.972, -4.827, 7.41], [-3.294, 0.368, 7.41], [-10.972, 0.368, 7.41], [-7.132, -8.162, 7.411], [-7.132, 2.228, 7.411], [-7.132, -2.967, 7.411], [-12.086, -2.178, 8.35], [-12.086, -7.373, 8.35], [-4.407, -2.178, 8.35], [-8.247, -0.42, 8.35], [-8.247, -5.616, 8.35], [-0.568, -0.42, 8.35], [-13.316, -4.79, 9.237], [-5.637, 0.405, 9.237], [-5.637, -4.79, 9.237], [-9.476, -3.002, 9.237], [-9.476, -8.198, 9.237], [-9.476, 2.193, 9.237], [-11.383, -3.923, 9.292], [-3.704, 1.272, 9.292], [-3.704, -3.923, 9.292], [-7.544, -9.065, 9.292], [-7.544, 1.325, 9.292], [-7.544, -3.87, 9.292], [-8.715, -1.299, 10.202], [-8.715, -6.494, 10.202], [-1.036, -1.299, 10.202], [-4.876, -6.494, 10.202], [-12.554, -6.494, 10.202], [-4.876, -1.299, 10.202], [-10.644, -0.422, 10.249], [-10.644, -5.617, 10.249], [-2.965, -0.422, 10.249], [-6.804, -7.371, 10.249], [-6.804, 3.019, 10.249], [-6.804, -2.176, 10.249], [-7.975, -4.774, 11.155], [-7.987, -9.968, 11.179], [-7.963, 0.416, 11.15], [-11.819, -3.018, 11.157], [-4.136, 2.174, 11.166], [-4.136, -3.018, 11.152], [-9.245, -2.149, 12.062], [-9.227, -7.342, 12.081], [-9.25, 3.065, 12.096], [-5.412, -5.65, 12.072], [-13.095, -5.637, 12.077], [-5.393, -0.441, 12.068], [-10.397, -4.833, 12.971], [-2.733, 0.39, 13.052], [-10.392, 0.37, 12.967], [-6.566, -8.163, 12.993], [-6.538, 2.227, 12.996], [-6.561, -2.968, 12.997], [-8.491, -3.894, 12.976], [-8.485, -9.092, 13.02], [-8.474, 1.294, 12.947], [-12.325, -3.887, 12.98], [-4.641, 1.308, 13.012], [-4.652, -3.904, 12.96], [-12.025, -1.198, 15.705], [-12.011, -6.439, 15.687], [-4.392, -1.228, 15.739], [-8.163, -1.349, 15.721], [-8.259, -6.516, 15.692], [-8.165, 3.78, 15.84], [-7.63, -0.468, 13.854], [-7.69, -5.666, 13.869], [-7.651, 4.707, 13.876], [-11.474, -2.108, 13.85], [-11.482, -7.291, 13.86], [-3.867, -2.135, 13.852], [-12.828, -4.723, 14.78], [-5.188, 0.432, 14.804], [-5.133, -4.739, 14.779], [-8.991, -3.048, 14.781], [-9.006, -8.203, 14.809], [-8.948, 2.1, 14.753], [-6.199, -7.289, 15.539], [-6.168, 3.048, 15.546], [-6.263, -2.253, 15.589], [-9.984, -0.412, 15.527], [-10.064, -5.481, 15.586], [-2.36, -0.582, 15.503], [-7.985, -0.601, 17.73], [-5.16, -1.452, 17.951], [-3.383, -3.195, 16.525], [-8.177, 2.334, 17.514], [-8.717, -3.754, 17.502], [-6.023, -4.381, 17.45], [-10.903, -0.221, 18.043], [-12.138, -5.759, 17.701], [-8.935, -6.73, 17.791], [-6.256, -7.725, 18.106], [-11.275, -3.12, 16.613], [-5.374, 1.325, 17.447], [-10.167, -9.178, 17.411], [-15.035, -4.541, 16.532], [-9.158, 1.098, 19.758], [-6.419, 0.301, 19.83], [-3.556, -0.2, 19.688], [-0.981, -1.166, 19.664], [-9.74, -2.105, 19.677], [-7.005, -2.668, 19.696], [-4.221, -3.354, 19.748], [-12.995, -4.332, 19.84], [-10.238, -4.923, 19.662], [-7.447, -5.531, 19.732], [-4.789, -6.428, 19.914], [-13.697, -7.19, 19.561], [-10.937, -7.702, 19.666], [-8.221, -8.763, 19.722], [-8.072, -0.833, 21.778], [-5.33, -1.575, 21.778], [-2.587, -2.317, 21.778], [-7.524, 2.136, 21.778], [-8.62, -3.802, 21.778], [-5.878, -4.544, 21.778], [-10.814, -0.091, 21.778], [-11.911, -6.028, 21.778], [-9.169, -6.77, 21.778], [-6.427, -7.513, 21.778], [-11.363, -3.06, 21.778], [-4.781, 1.393, 21.778], [-9.718, -9.739, 21.778], [-14.654, -5.286, 21.778], [-9.169, 1.022, 23.828], [-6.427, 0.28, 23.828], [-3.684, -0.462, 23.828], [-0.942, -1.204, 23.828], [-9.718, -1.946, 23.828], [-6.975, -2.688, 23.828], [-4.233, -3.431, 23.828], [-13.008, -4.173, 23.828], [-10.266, -4.915, 23.828], [-7.524, -5.657, 23.828], [-4.781, -6.399, 23.828], [-13.557, -7.142, 23.828], [-10.814, -7.884, 23.828], [-8.072, -8.626, 23.828]]}, "work_of_adhesion_is_capped": "The calculated work to part is larger than the metal's own work of cohesion, so the work of adhesion is the latter. The work to part is the interface's, and a margin of under about 0.1 J/m² doesn't settle which would break first.", "notes_on_the_results": {"warnings": ["In every placing that PET-MAD tried, some atom left its layer, so this interface is not abrupt."]}, "run_times": ["search of a film's placings with PET-MAD (164 atoms): 158 s on 16 vCPUs (Intel Xeon).", "r²SCAN+rVV10 relaxation of a slab, 5 runs (56 to 164 atoms): 72 to 1,222 s each on 16 vCPUs (AMD EPYC, Intel Xeon)."]}